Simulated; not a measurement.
{"formula": "CdSnSbP", "space_group": "I2_12_12_1", "property": "relaxed structure and formation energy", "method": {"name": "r²SCAN+rVV10", "program": "dft", "known_error": "On compounds with a large volume per atom in our tests, it missed measured formation enthalpies by 0.06 eV per atom and volumes by 1.7% on average."}, "notes": ["A learned potential took the relaxation's first steps, and DFT finished it. No distortion of lower symmetry was looked for, except any that an order of spins or orbitals brings, so the crystal may be unstable against one.", "The values with spin–orbit coupling rest on a further run, with no atom moved. All the others leave it out.", "The hull is built from a list of measured and predicted phases of these elements, in the same method. Most of those were relaxed by a learned potential and then loosely by DFT, which in a few left the potential's cell as it was.", "Our list of phases has no other structure of this formula, so none was compared."], "caution": "Some of these results are doubtful; see the notes after them.", "structure": {"cell": {"a": 6.127, "b": 6.264, "c": 12.297}, "sites": [["Cd", "4c", 0, 0.25, 0.1033], ["Sn", "4c", 0, 0.25, 0.6175], ["Sb", "4a", 0.2352, 0, 0.25], ["P", "4b", 0.25, 0.5161, 0]], "relaxed_in": "r²SCAN+rVV10", "before_relaxation": {"source": "a calculated one from the Open Quantum Materials Database", "space_group": "I2_12_12_1", "cell": {"a": 6.237, "b": 6.315, "c": 12.379}, "sites": [["Cd", "4c", 0, 0.25, 0.1041], ["Sn", "4c", 0, 0.25, 0.6165], ["Sb", "4a", 0.2357, 0, 0.25], ["P", "4b", 0.25, 0.5142, 0]]}}, "values": {"formation_energy_eV_per_atom": -0.064, "energy_above_hull_meV_per_atom": 44, "cohesive_energy_eV_per_atom": 2.85, "band_gap_eV": 0.08, "gap_is_direct": true, "least_direct_gap_eV": 0.08, "density_g_per_cm3": 5.4, "volume_Å3_per_atom": 29.5, "magnetic_order": "none", "formation_energy_with_spin_orbit_eV_per_atom": -0.063, "band_gap_with_spin_orbit_eV": 0.0, "dimensions_of_bonding": 3, "is_polar": false, "nearest_neighbours_Å": {"Sn–P": 2.57, "Cd–P": 2.6, "Sn–Sb": 2.78}, "neighbours": {"Cd": "2 P at 2.60 Å and 2 Sb at 2.79 Å", "Sn": "2 P at 2.57 Å and 2 Sb at 2.78 Å", "Sb": "2 Sn at 2.78 Å and 2 Cd at 2.79 Å", "P": "2 Sn at 2.57 Å and 2 Cd at 2.60 Å [PSn₂Cd₂ tetrahedron, angles 100 to 116°]"}, "shortest_distances_of_other_pairs_Å": {"Cd–Cd": 3.98}, "lowest_mixture_of_other_formulas": [{"formula": "CdSnP2", "space_group": "I-42d", "share_of_atoms": 0.5, "formation_energy_eV_per_atom": -0.164, "structure_is_from": "the Materials Project"}, {"formula": "CdSnSb2", "space_group": "I-42d", "share_of_atoms": 0.5, "formation_energy_eV_per_atom": -0.053, "structure_is_from": "the Materials Project"}], "energy_above_that_mixture_meV_per_atom": 44}, "notes_on_the_results": {"notes": ["With a gap as narrow as this crystal's, r²SCAN+rVV10 can put the wrong valley lowest, as it does in Ge.", "The formation energy is relative to hcp Cd, grey Sn, rhombohedral Sb and black P (measured enthalpies start from red P or else from white P, which lies higher).", "No moments survive from a start with parallel spins.", "The band gap is direct, at Γ.", "With spin–orbit coupling any gap is at most 0.05 eV.", "In r²SCAN+rVV10, a gap as narrow as this crystal's is often half the real one, or less."]}, "run_times": {"relaxation_and_ground_state": ["The learned potential PET-MAD, first guess at the structure, which DFT may not use (8 atoms): 14 s on 4 vCPUs (AMD EPYC).", "r²SCAN+rVV10 single point, 4 runs (8 atoms): from 10 s (128 k-points, light settings) to 67 s (36 k-points, spin-polarised) on 4 vCPUs, summing to 2.0 min.", "r²SCAN+rVV10 single point (8 atoms, 432 k-points): 10 s on 16 vCPUs (AMD EPYC).", "r²SCAN+rVV10 relaxation (8 atoms, 144 k-points, 5 steps): 35 s on 16 vCPUs (Intel Xeon).", "r²SCAN+rVV10 single point with band energies (8 atoms, 200 k-points, bands at 169 k-points): 24 s on 16 vCPUs (AMD EPYC).", "r²SCAN+rVV10 single point with band energies, 2 runs (8 atoms, 200 k-points, bands at 4 k-points): 23 to 24 s each on 4 vCPUs (AMD EPYC).", "r²SCAN+rVV10+SOC single point with band energies (8 atoms, 128 k-points, bands at 10 k-points): 30 s on 16 vCPUs (AMD EPYC).", "Together these used 39 vCPU-minutes."]}}